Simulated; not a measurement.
{"formula": "CsK3Cu2P2", "space_group": "Pm", "property": "spin–orbit splittings at the band edges", "method": {"name": "r²SCAN with spin–orbit coupling", "program": "dft", "known_error": "In our tests on 11 semiconductors with no atom heavier than tellurium, r²SCAN's split-off energies were typically 5% under the measured ones (in Carrier and Wei, arXiv:cond-mat/0403409), while its gaps are usually too narrow, and its spin splittings have had only one test against measurement (Sakano et al., arXiv:1205.3005)."}, "notes": ["The bands, and so the gap, were made self-consistent with spin–orbit coupling, with no atom moved.", "The remaining notes are on the crystal's structure and ground state.", "The gap in r²SCAN+rVV10 is typically 20 to 30% too narrow, by our tests."], "structure": {"cell": {"a": 5.947, "b": 5.767, "c": 6.677, "beta": 108.31}, "sites": [["Cs", "1a", 0, 0, 0], ["K", "1a", 0.3529, 0, 0.6811], ["K", "1b", 0.1069, 0.5, 0.353], ["K", "1b", 0.7627, 0.5, 0.6755], ["Cu", "2c", 0.5616, 0.2565, 0.1854], ["P", "1a", 0.7544, 0, 0.4275], ["P", "1b", 0.3589, 0.5, 0.9367]], "relaxed_in": "r²SCAN+rVV10", "starting_structure": "a calculated one from the Open Quantum Materials Database"}, "values": {"r²SCAN_gap_without_the_coupling_eV": 1.13, "r²SCAN_gap_with_the_coupling_eV": 1.13, "valence_top_at": "Γ", "conduction_bottom_at": "Γ", "valence_spin_splitting_meV": 0, "valence_spin_splitting_coefficient_α_eV_Å": "under 0.05", "conduction_spin_splitting_meV": 0, "conduction_spin_splitting_coefficient_α_eV_Å": 0.08}, "ground_state": {"method": "r²SCAN+rVV10", "program": "dft", "energy_above_hull_meV_per_atom": 17, "magnetic_order": "none"}, "notes_on_the_results": {"notes": ["Without the coupling, neither edge is a threefold level that lies clear of the other bands, so no split-off energy is given.", "Spins at the valence edge: the band's two branches lie within 1 meV of each other. Near Γ they have no splitting that is linear in k, or one with a coefficient under 0.05 eV Å. The fit gives about 0.013, which is too small to be resolved here.", "Spins at the conduction edge: the band's two branches lie within 1 meV of each other. Near Γ they part by 2αk, with a linear coefficient α of 0.08 eV Å along [0 1 0] and next to nothing across it. The spins keep mostly to one axis, roughly along [3 0 −2]. Their component along it makes up 93% of their squared length, with each direction of k weighted by its splitting squared. Rashba's pattern makes up 28% of the spins' squared length, with the same weights."]}, "run_times": {"this_property": ["r²SCAN single point, 2 runs (8 atoms): 9 s (40 k-points) and 20 s (200 k-points) on 4 vCPUs (Intel Xeon).", "r²SCAN single point with band energies, 2 runs (8 atoms, 40 k-points): 13 s (bands at 16 k-points) and 23 s (bands at 111 k-points) on 4 vCPUs (Intel Xeon).", "r²SCAN+SOC single point with band energies (8 atoms, 40 k-points, with a search for the band edges over many further k-points): 28 s on 16 vCPUs (Intel Xeon).", "Together these used 12 vCPU-minutes."]}}